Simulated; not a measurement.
{"formula": "Na2C2O4", "space_group": "P2_1/c", "property": "Bader charges", "method": {"name": "r²SCAN, with Bader's analysis of the density", "program": "our DFT code", "known_error": "In our tests on over 100 crystals, our DFT code's and VASP's mean charges of an element differed by 0.01 e in the median, and by about 0.3 e at most, in perchlorates, where our DFT code's match a calculation with all the electrons."}, "notes": ["A Bader charge is not an oxidation state: in a salt it's usually smaller, and in an alloy it also counts how the atoms share the space.", "Our own script averages the atoms' charges, and gives any maximum of the density on a bond between two like atoms of a non-metal or metalloid to those atoms.", "The remaining notes are on the crystal's structure and ground state.", "The gap in r²SCAN is typically 20 to 30% too narrow, by our tests."], "caution": "The crystal's structure or ground state is in some doubt; see the notes after the results.", "structure": {"cell": {"a": 3.435, "b": 5.245, "c": 10.347, "beta": 92.44}, "sites": [["Na", "4e", 0.2005, 0.0565, 0.1439], ["C", "4e", 0.3851, 0.0429, 0.4361], ["O", "4e", 0.2752, 0.2292, 0.9301], ["O", "4e", 0.3276, 0.6224, 0.8496]], "relaxed_in": "r²SCAN", "starting_structure": "a measured one from the Crystallography Open Database"}, "values": {"mean_charges_e": {"Na": 0.9, "C": 1.74, "O": -1.32}, "mean_basin_volumes_Å3": {"Na": 8.4, "C": 4.7, "O": 16.7}}, "ground_state": {"method": "r²SCAN", "program": "our DFT code", "energy_above_hull_meV_per_atom": 22, "magnetic_order": "none"}, "notes_on_the_results": {"notes": ["The remaining notes are on the crystal's structure and ground state.", "Learned potentials relaxed some other structures of this formula and put them higher, and DFT didn't calculate them, so one may still be lower."]}, "run_times": {"this_property": ["Our DFT code, r²SCAN single point with Bader charges (16 atoms, 216 k-points): 7 s on 16 vCPUs (AMD EPYC)."]}}